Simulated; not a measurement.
{"formula": "Pb3O4", "space_group": "P4_2/mbc", "property": "an insulator's quasiparticle gap, as photoemission measures it", "method": {"name": "G₀W₀, starting from the crystal as relaxed in r²SCAN", "program": "dft", "settings": {"start": "PBE"}, "as_run": ["G₀W₀ from PBE, by the DFT code, on the structure that r²SCAN relaxed in the DFT code, with the screening's full dependence on frequency and without spin–orbit coupling or phonons."], "by_quantity": ["band gap, least direct gap: G₀W₀ from PBE"], "in_general": "One step of many-body perturbation theory corrects a starting functional's band edges for screened exchange and correlation. Excitons, phonons and spin–orbit coupling, which usually lower absorption edges, are left out. Started from r²SCAN it averaged 0.1 eV above 24 simple solids' measured gaps, and started from HSE06 0.3, scattering by 0.2. From r²SCAN, shallow filled d levels left gaps too narrow, by 1.4 eV in CuCl and 0.5 in ZnO, probably partly because our basis is incomplete. The DFT code calculates the quasiparticle levels. Our own scripts extrapolate them in plane waves and k-points, interpolate the corrections onto the crystal's denser bands, and for heavy atoms may estimate spin–orbit coupling from its effect in r²SCAN.", "caveats": ["One step of GW depends on its start. From PBE it usually leaves gaps too narrow, most with shallow filled d levels, or where it more than doubles PBE's gap."]}, "notes": ["G₀W₀ from PBE, by the DFT code, on the structure that r²SCAN relaxed in the DFT code, with the screening's full dependence on frequency and without spin–orbit coupling or phonons."], "structure": {"cell": {"a": 8.902, "c": 6.631}, "sites": [["Pb", "4d", 0, 0.5, 0.25], ["Pb", "8h", 0.1453, 0.1641, 0], ["O", "8g", 0.3289, 0.8289, 0.25], ["O", "8h", 0.0945, 0.6342, 0]], "relaxed_in": "r²SCAN", "starting_structure": "a measured one from the Crystallography Open Database"}, "values": {"band_gap_by_G₀W₀_from_PBE_in_eV": 2.28, "least_direct_gap_by_G₀W₀_from_PBE_in_eV": 2.36, "excess_of_the_least_direct_gap_over_the_band_gap_by_G₀W₀_from_PBE_in_eV": 0.08}, "notes_on_the_results": {"notes": ["Band gap by G₀W₀: 2.28 eV, indirect, from M to Γ. The least direct gap is 2.36 eV, at Γ.", "In PBE, G₀W₀'s two edge states lie 1.23 eV apart. With bare exact exchange in place of PBE's exchange and correlation they would lie 7.4 eV apart, so screening takes back 5.1 eV. The quasiparticles' weights Z are 0.74 at the top and 0.78 at the bottom.", "Convergence: 16 k-points, with the screening and the empty bands cut off at 100 eV, give an unconverged 2.10 eV. Extrapolating the mesh, from 8 and 16 points, changes that by +0.01 eV. Extrapolating the basis, by runs with harder PAW files and cutoffs of up to 260 eV on a coarser mesh, and by a remainder that is fitted to higher cutoffs in small cells, changes it by +0.17 eV. The numerical error is about ±0.06 eV, mostly from the basis.", "Spin–orbit coupling narrows r²SCAN's gap by 0.04 eV."], "on_the_method": {"caveats": ["The numerical error is about ±0.06 eV, mostly from the basis."], "uncertainty_of_the_calculation": {"band gap": "0.06 eV"}}}, "run_times": {"this_calculation": ["G₀W₀@PBE quasiparticle energies with their ground state, 3 runs (28 atoms): from 5.6 min (2 k-points, 2,709 bands, 165 eV screening cutoff) to 11 min (16 k-points, 1,325 bands, 100 eV screening cutoff) on 16 vCPUs (AMD EPYC), summing to 23 min.", "G₀W₀@PBE quasiparticle energies with their ground state, 2 runs (28 atoms, 2 k-points): 3.1 min (1,325 bands, 100 eV screening cutoff) and 28 min (1,464 bands, 105 eV screening cutoff) on 4 vCPUs (AMD EPYC).", "G₀W₀@PBE quasiparticle energies with their ground state (28 atoms, 2 k-points, 5,182 bands, 260 eV screening cutoff): 23 min on 60 vCPUs (AMD EPYC).", "r²SCAN single point with band energies (28 atoms, 16 k-points, bands at 2 k-points): 15 s on 4 vCPUs (Intel Xeon 6975P-C).", "r²SCAN+SOC single point with band energies (28 atoms, 16 k-points, with a search for the band edges over many further k-points): 21 s on 16 vCPUs (AMD EPYC).", "Together these used 31 vCPU-hours."]}}